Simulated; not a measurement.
{"material": "amorphous SiO₂/largely crystalline HfO₂ with an oxide layer of 50% Al and 50% Zr", "family": "dipole layers between amorphous silica and largely crystalline hafnia", "design": {"dopant": "Al", "codopant": "Zr", "share": 50}, "added_cations_1e14_per_cm2": {"Al": 3.63, "Zr": 3.63}, "method": "Learned potentials made this structure. NEP89 quenched the two films, and PET-MAD relaxed them, and then, with every mass set to 25 u, melted the middle of the stack at 5000 K, held it at 3200 K for 4.5 ps, cooled it to 1400 K in 9 ps and then to 100 K, and relaxed it. r²SCAN at 500 eV (PAW, Γ point, dipole correction) then relaxed it for up to 12 steps, towards 0.12 eV/Å. Atoms tagged 0 stayed where the potentials put them, and those tagged 2 moved as one body. The undoped stacks' and crystalline oxides' values were calculated beforehand in the DFT code, with the same PAW files. A threshold shift is the vacuum step of a blank, which is the same stack with a layer of HfO₂, less this stack's.", "check_against_measurements": "This method missed its check: for six elements, differences between mean shifts were 0.32 V off, where 0.25 was allowed and predicting no change gives 0.44. That supports a large change's direction, and not its size. The other quantities are unchecked. Measured with Al alone, in other stacks: +40 mV for each 10¹⁴/cm² (Suarez-Segovia et al., IEEE Electron Device Letters), and +0.12 V for 0.56 nm of its oxide (Zheng et al., IEEE Transactions on Electron Devices, 2022). No measured shift was compared for Zr.", "limits": "There is no silicon channel, gate metal or fixed charge, and the layer was put at the interface by hand. The potentials have no explicit long-range electrostatics. PET-MAD's energies favour large dipoles more than r²SCAN's do, so it probably exaggerates differences between layers. The slab's free faces can set its gap. The melt's height is fixed by an assumed volume for each oxide, which the added thickness mostly repeats.", "note": "This is one small glass. Its step scatters from glass to glass by 0.6 to 1.2 V, depending on the layer, so only the mean of many is a prediction. A state's shares are as the DFT code divides it among the atoms, and another division would give other shares.", "zero_of_the_shifts": "The blank only adds HfO₂ to HfO₂, which should shift nothing, yet its vacuum step lies 0.26 ± 0.05 V from that of the stack with no layer, for an unknown cause. So the zero of these shifts is unsure by about that much, and those from the blank were mostly more negative than the measured ones.", "threshold_shift_of_all_cells_V": {"mean": 0.092, "standard_error": 0.076, "cells": 128, "mean_from_the_stack_with_no_layer": 0.357}, "r2SCAN": {"vacuum_step_hafnia_less_silica_eV": -1.663, "slab_gap_eV": 3.621, "highest_filled_state_shares": {"O": 0.93, "Si": 0.01, "Hf": 0.01, "Al": 0.04, "Zr": 0.01}, "lowest_empty_state_shares": {"O": 0.36, "Si": 0.01, "Hf": 0.19, "Al": 0.0, "Zr": 0.43}, "threshold_shift_V": 0.235, "largest_force_left_eV_per_angstrom": 0.475, "dopants": {"Al": {"effective_coordination_number": 3.8, "oxygen_bond_angstrom": 1.761, "share_of_its_oxygens_on_Si": 0.38, "share_of_its_oxygens_on_Hf": 0.5}, "Zr": {"effective_coordination_number": 5.14, "oxygen_bond_angstrom": 2.072, "share_of_its_oxygens_on_Si": 0.35, "share_of_its_oxygens_on_Hf": 0.6}}, "Si_O_Si_bridges": 43, "oxygens_on_one_Si": 10, "O_O_bonds": 0}, "structure_from_the_learned_potentials": {"cell_angstrom": [10.5, 10.5, 29.0], "elements": "O Si Si Si O O O Si O O O Si Si O Si O Si Si Si O Si O O Si O O O Si Si O O O O O Si O O Si O O Si O O O O Si O O Si O O O O Si O Si O O O Si Si O O Si O O O O O O O O O O O O O O O Hf O O O Hf O O O Hf O O Hf O Hf O O O O Hf O O O Hf O O Hf O O Hf Hf Hf O O O Hf O Hf O O O O O Hf Hf Hf Hf O O O Hf Hf O O Hf O O O Hf Hf Hf O Hf O O O O Al Zr O O Al O O O Al O Zr Al Zr O Zr O O O O O O", "tags": "0011110000011011100100011010011000111010011111001101010011111000110111101221211111121212122121112112222112212112212122121212211112221222112122211111111111111111111111", "positions_angstrom": [[3.377, 3.662, 6.068], [4.443, 4.417, 7.052], [7.238, 6.656, 9.274], [4.094, 1.842, 12.061], [8.941, 6.495, 12.45], [1.214, 6.678, 12.309], [4.053, 10.207, 8.517], [3.452, 9.07, 7.514], [10.32, 10.194, 5.882], [0.429, 7.787, 7.165], [9.6, 4.135, 7.38], [3.573, 8.878, 12.362], [4.515, 10.463, 10.055], [0.727, 4.237, 5.424], [6.676, 6.162, 15.124], [3.484, 0.966, 10.822], [0.83, 8.139, 11.469], [1.226, 7.245, 8.513], [0.24, 4.218, 8.498], [5.361, 5.184, 15.746], [5.361, 7.169, 6.996], [0.87, 9.965, 8.337], [9.397, 2.346, 5.391], [8.664, 9.12, 10.678], [0.669, 1.273, 10.222], [4.699, 8.564, 6.61], [7.865, 1.57, 12.266], [9.644, 3.925, 5.793], [10.428, 0.563, 9.012], [2.029, 9.111, 11.873], [9.131, 10.311, 9.662], [4.219, 6.012, 6.929], [7.773, 5.666, 8.024], [6.551, 6.678, 6.004], [0.792, 2.803, 10.691], [4.519, 3.255, 11.315], [10.186, 3.691, 9.894], [0.819, 9.331, 6.836], [5.437, 1.049, 12.599], [2.749, 7.837, 8.352], [1.814, 3.294, 6.271], [8.244, 7.869, 9.71], [0.611, 2.979, 12.231], [3.818, 9.701, 13.72], [6.624, 5.913, 13.51], [2.855, 6.031, 12.333], [6.019, 4.172, 6.659], [0.948, 5.666, 8.61], [6.728, 0.61, 11.654], [6.01, 0.647, 10.152], [9.992, 1.498, 7.758], [9.898, 8.817, 11.725], [1.41, 1.772, 5.861], [3.633, 4.051, 10.171], [2.364, 9.515, 6.386], [7.235, 5.285, 6.514], [3.744, 7.309, 12.714], [2.22, 3.33, 10.245], [0.74, 7.768, 9.93], [8.023, 2.77, 13.396], [7.633, 5.604, 12.238], [4.112, 3.984, 8.577], [5.928, 7.349, 8.524], [10.37, 1.303, 6.177], [6.986, 5.867, 10.706], [9.352, 2.434, 14.259], [1.483, 3.366, 7.869], [7.436, 9.633, 11.624], [4.512, 9.16, 11.052], [8.013, 4.044, 12.395], [3.319, 5.528, 10.847], [8.346, 4.826, 5.398], [6.966, 1.234, 18.015], [3.414, 5.292, 21.792], [10.413, 0.041, 21.788], [8.504, 9.952, 16.038], [6.913, 7.819, 21.601], [5.157, 1.414, 19.898], [6.894, 2.907, 14.53], [3.432, 8.066, 19.52], [3.459, 4.133, 17.764], [1.593, 3.915, 19.532], [1.674, 1.422, 19.858], [10.414, 3.818, 23.177], [10.381, 1.32, 17.944], [8.662, 2.524, 23.549], [8.6, 3.928, 19.338], [1.664, 1.154, 22.071], [3.462, 9.392, 17.984], [5.163, 7.776, 23.557], [3.414, 3.816, 23.174], [6.833, 6.478, 18.105], [5.165, 1.154, 22.071], [3.459, 6.624, 18.088], [1.649, 6.687, 19.934], [10.367, 4.108, 17.485], [3.412, 2.565, 21.588], [8.693, 0.088, 18.153], [3.475, 1.37, 17.946], [1.668, 4.964, 23.608], [3.414, 0.038, 21.785], [8.664, 6.41, 22.088], [1.663, 2.524, 23.542], [4.484, 2.607, 15.632], [1.722, 5.47, 18.236], [8.664, 10.221, 23.605], [10.414, 5.294, 21.796], [6.923, 7.946, 19.514], [10.413, 9.074, 23.184], [1.748, 0.1, 18.173], [1.601, 2.99, 15.433], [5.164, 2.523, 23.543], [10.406, 2.569, 21.59], [10.468, 9.472, 15.484], [5.164, 4.963, 23.607], [10.424, 8.016, 19.458], [10.405, 7.821, 21.602], [8.661, 7.778, 23.563], [8.68, 1.437, 19.904], [6.912, 2.567, 21.589], [6.846, 9.212, 17.856], [8.663, 1.157, 22.074], [6.888, 2.709, 19.413], [5.166, 6.406, 22.085], [6.915, 3.816, 23.176], [8.667, 6.674, 19.892], [1.939, 0.024, 16.015], [5.163, 6.655, 19.971], [5.155, 0.057, 18.281], [3.414, 9.072, 23.18], [6.916, 5.292, 21.793], [1.665, 10.219, 23.602], [10.36, 2.753, 19.363], [5.163, 10.219, 23.603], [1.661, 7.778, 23.555], [8.666, 4.965, 23.609], [5.117, 5.355, 18.309], [3.398, 2.766, 19.418], [6.914, 9.072, 23.183], [5.149, 3.938, 19.737], [1.664, 6.407, 22.085], [6.915, 0.039, 21.788], [3.412, 7.817, 21.6], [10.4, 6.593, 17.991], [10.361, 4.916, 14.363], [10.24, 6.407, 13.592], [0.71, 1.966, 13.87], [3.092, 1.842, 13.367], [7.968, 5.561, 15.948], [6.817, 9.268, 16.061], [8.712, 9.193, 19.589], [5.376, 10.372, 16.075], [0.047, 9.322, 17.665], [0.444, 4.331, 15.818], [1.833, 5.435, 16.187], [8.646, 5.463, 17.935], [6.067, 3.412, 15.92], [3.272, 4.258, 15.36], [5.216, 9.173, 19.782], [3.719, 0.6, 15.119], [10.446, 7.768, 14.673], [6.531, 3.795, 17.606], [6.479, 7.728, 15.399], [2.994, 4.945, 13.504], [0.293, 0.079, 13.926], [1.626, 9.191, 19.679]]}, "structure_after_r2SCAN": {"cell_angstrom": [10.5, 10.5, 29.0], "elements": "O Si Si Si O O O Si O O O Si Si O Si O Si Si Si O Si O O Si O O O Si Si O O O O O Si O O Si O O Si O O O O Si O O Si O O O O Si O Si O O O Si Si O O Si O O O O O O O O O O O O O O O Hf O O O Hf O O O Hf O O Hf O Hf O O O O Hf O O O Hf O O Hf O O Hf Hf Hf O O O Hf O Hf O O O O O Hf Hf Hf Hf O O O Hf Hf O O Hf O O O Hf Hf Hf O Hf O O O O Al Zr O O Al O O O Al O Zr Al Zr O Zr O O O O O O", "tags": "0011110000011011100100011010011000111010011111001101010011111000110111101221211111121212122121112112222112212112212122121212211112221222112122211111111111111111111111", "positions_angstrom": [[3.377, 3.662, 6.068], [4.443, 4.417, 7.052], [7.23, 6.651, 9.238], [4.145, 1.918, 11.953], [8.788, 6.573, 12.285], [1.18, 6.728, 12.142], [4.053, 10.207, 8.517], [3.452, 9.07, 7.514], [10.32, 10.194, 5.882], [0.429, 7.787, 7.165], [9.6, 4.135, 7.38], [3.546, 8.937, 12.264], [4.593, 10.508, 10.006], [0.727, 4.237, 5.424], [6.486, 6.169, 14.795], [3.567, 1.052, 10.707], [0.806, 8.203, 11.376], [1.226, 7.245, 8.513], [0.24, 4.218, 8.498], [5.212, 5.194, 15.45], [5.361, 7.169, 6.996], [0.87, 9.965, 8.337], [9.397, 2.346, 5.391], [8.631, 9.126, 10.66], [0.726, 1.291, 10.172], [4.699, 8.564, 6.61], [7.993, 1.565, 12.274], [9.644, 3.925, 5.793], [10.428, 0.563, 9.012], [2.009, 9.188, 11.738], [9.126, 10.332, 9.67], [4.219, 6.012, 6.929], [7.773, 5.666, 8.024], [6.551, 6.678, 6.004], [0.779, 2.812, 10.678], [4.552, 3.357, 11.273], [10.175, 3.693, 9.888], [0.819, 9.331, 6.836], [5.492, 1.163, 12.53], [2.749, 7.837, 8.352], [1.814, 3.294, 6.271], [8.196, 7.878, 9.71], [0.475, 2.851, 12.209], [3.732, 9.795, 13.593], [6.439, 5.801, 13.215], [2.806, 6.105, 12.163], [6.019, 4.172, 6.659], [0.948, 5.666, 8.61], [6.801, 0.679, 11.63], [6.091, 0.689, 10.115], [9.992, 1.498, 7.758], [9.868, 8.81, 11.683], [1.41, 1.772, 5.861], [3.623, 4.117, 10.141], [2.364, 9.515, 6.386], [7.235, 5.285, 6.514], [3.678, 7.368, 12.623], [2.204, 3.412, 10.339], [0.653, 7.829, 9.855], [8.217, 2.8, 13.357], [7.592, 5.538, 12.079], [4.112, 3.984, 8.577], [5.928, 7.349, 8.524], [10.37, 1.303, 6.177], [6.95, 5.75, 10.571], [9.548, 2.512, 14.353], [1.483, 3.366, 7.869], [7.426, 9.667, 11.623], [4.541, 9.215, 11.004], [8.129, 4.03, 12.312], [3.326, 5.642, 10.685], [8.346, 4.826, 5.398], [6.752, 1.226, 17.626], [3.203, 5.258, 21.338], [10.202, 0.007, 21.335], [8.279, 9.936, 15.673], [6.702, 7.786, 21.148], [4.909, 1.386, 19.457], [7.051, 2.894, 14.44], [3.199, 8.021, 19.058], [3.286, 4.099, 17.338], [1.388, 3.866, 19.057], [1.508, 1.38, 19.391], [10.203, 3.784, 22.724], [10.169, 1.276, 17.515], [8.451, 2.49, 23.095], [8.41, 3.9, 19.0], [1.452, 1.121, 21.618], [3.243, 9.375, 17.524], [4.951, 7.743, 23.104], [3.203, 3.783, 22.721], [6.625, 6.476, 17.682], [4.954, 1.12, 21.618], [3.232, 6.587, 17.618], [1.442, 6.656, 19.484], [10.086, 4.009, 17.066], [3.201, 2.532, 21.134], [8.474, 0.068, 17.763], [3.282, 1.334, 17.404], [1.456, 4.931, 23.155], [3.202, 0.005, 21.332], [8.452, 6.376, 21.635], [1.452, 2.49, 23.089], [4.443, 2.632, 15.298], [1.477, 5.426, 17.754], [8.453, 10.187, 23.152], [10.203, 5.26, 21.342], [6.723, 7.913, 19.084], [10.201, 9.04, 22.73], [1.517, 0.068, 17.754], [1.533, 2.845, 15.176], [4.952, 2.489, 23.09], [10.195, 2.536, 21.137], [10.233, 9.461, 15.145], [4.953, 4.93, 23.154], [10.217, 7.971, 19.022], [10.193, 7.787, 21.149], [8.45, 7.744, 23.11], [8.48, 1.399, 19.47], [6.701, 2.534, 21.135], [6.643, 9.192, 17.468], [8.452, 1.123, 21.62], [6.699, 2.7, 19.004], [4.954, 6.372, 21.632], [6.704, 3.782, 22.723], [8.457, 6.634, 19.452], [1.602, 0.095, 15.522], [4.934, 6.621, 19.526], [4.968, 0.011, 17.906], [3.202, 9.039, 22.727], [6.704, 5.259, 21.34], [1.454, 10.186, 23.149], [10.144, 2.734, 18.909], [4.951, 10.185, 23.15], [1.45, 7.744, 23.102], [8.454, 4.932, 23.156], [4.915, 5.352, 17.886], [3.2, 2.728, 18.947], [6.702, 9.038, 22.73], [4.939, 3.901, 19.296], [1.452, 6.373, 21.632], [6.703, 0.005, 21.335], [3.2, 7.783, 21.147], [10.188, 6.545, 17.568], [10.204, 4.93, 14.006], [10.148, 6.432, 13.342], [0.808, 1.634, 13.662], [3.043, 1.854, 13.176], [7.809, 5.604, 15.572], [6.627, 9.257, 15.678], [8.498, 9.154, 19.178], [5.25, 10.394, 15.758], [-0.172, 9.288, 17.29], [0.079, 3.97, 15.317], [1.537, 5.278, 15.773], [8.435, 5.402, 17.536], [5.974, 3.453, 15.598], [3.062, 4.222, 15.074], [4.989, 9.122, 19.364], [3.603, 0.712, 14.992], [10.428, 7.757, 14.419], [6.454, 3.849, 17.26], [6.266, 7.74, 14.994], [2.897, 4.943, 13.242], [-0.206, 0.037, 13.541], [1.421, 9.162, 19.245]]}, "run_times": ["melt and quench of 2 cells with the learned potential PET-MAD, 64 runs (166 atoms): 2,160 to 4,729 s each on 4 vCPUs (Intel Xeon).", "r²SCAN relaxation, 128 runs (166 atoms): 83 to 837 s each on 16 vCPUs (AMD EPYC, Intel Xeon).", "HSE06 single point, 4 runs (166 atoms): 379 to 714 s each on 16 vCPUs (AMD EPYC, Intel Xeon)."]}